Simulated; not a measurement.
{"formula": "La6RuIr2Cl3", "space_group": "C2/m", "property": "electric field gradients and quadrupole couplings", "method": {"name": "r²SCAN+rVV10", "program": "dft", "known_error": "These runs use's own PAW data, which differ from the ground state's."}, "notes": ["The gradients are for atoms at rest. Vzz is the tensor's principal value of largest size. A coupling is the size of eQVzz/h, for the isotope's tabulated quadrupole moment Q (Stone, IAEA, INDC(NDS)-0833, 2021). A site's number counts its element's sites in the structure's order.", "Spin–orbit coupling is left out, which can move the gradients at and beside Ir. In our tests it moved some heavy elements' by next to nothing, and Bi's in Bi₂Se₃ by over half."], "values": {"sites": {"La1": {"Vzz_1e21_V_per_m2": 2.44, "asymmetry": 0.56, "isotope": "139La", "quadrupole_coupling_size_MHz": 12.2, "highest_NQR_line_MHz": 2.52}, "La2": {"Vzz_1e21_V_per_m2": -1.49, "asymmetry": 0.15, "isotope": "139La", "quadrupole_coupling_size_MHz": 7.42, "highest_NQR_line_MHz": 1.59}, "La3": {"Vzz_1e21_V_per_m2": -1.81, "asymmetry": 0.04, "isotope": "139La", "quadrupole_coupling_size_MHz": 9.02, "highest_NQR_line_MHz": 1.93}, "Ru": {"Vzz_1e21_V_per_m2": -7.39, "asymmetry": 0.09, "isotope": "101Ru", "quadrupole_coupling_size_MHz": 82.2, "highest_NQR_line_MHz": 24.6}, "Ir": {"Vzz_1e21_V_per_m2": -22.0, "asymmetry": 0.06, "Vzz_axis": "at 59° to its shortest bond (to La)", "isotope": "191Ir", "quadrupole_coupling_size_MHz": 434, "highest_NQR_line_MHz": 217}, "Cl1": {"Vzz_1e21_V_per_m2": 0.44, "asymmetry": 0.57, "isotope": "35Cl", "quadrupole_coupling_size_MHz": 0.87, "highest_NQR_line_MHz": 0.458}, "Cl2": {"Vzz_1e21_V_per_m2": -0.22, "asymmetry": 0.53, "isotope": "35Cl", "quadrupole_coupling_size_MHz": 0.429, "highest_NQR_line_MHz": 0.224}}}, "structure": {"cell": {"a": 19.208, "b": 4.124, "c": 8.9, "beta": 109.39}, "sites": [["La", "4i", 0.1548, 0, 0.1034], ["La", "4i", 0.1757, 0, 0.5586], ["La", "4i", 0.4921, 0, 0.777], ["Ru", "2a", 0, 0, 0], ["Ir", "4i", 0.3332, 0, 0.6664], ["Cl", "2c", 0, 0, 0.5], ["Cl", "4i", 0.3344, 0, 0.1675]], "relaxed_in": "r²SCAN+rVV10", "starting_structure": "a calculated one from the Alexandria database"}, "ground_state": {"method": "r²SCAN+rVV10", "program": "dft", "energy_above_hull_meV_per_atom": 0, "magnetic_order": "none"}, "notes_on_the_results": {"notes": ["By Löwdin's projections in the DFT code, Ir's d orbitals hold 8.12 electrons, and dxy + dx²−y² − (dxz + dyz)/2 − dz² is −0.01, with z along the axis of Vzz. These counts move charge from anions to cations, so they compare only between sites with like neighbours, and to about 0.03 electron. A positive imbalance makes Vzz more positive, but uneven p orbitals, which aren't counted, often outweigh it.", "The gradient at Ir is less sure than the known error says.", "At La1, La2, La3, Ru, Cl1 and Cl2, a coarser mesh of k-points may change the gradient by up to a quarter, or by 0.04 × 10²¹ V/m² where it is small."]}, "run_times": {"this_property": ["r²SCAN+rVV10 single point with electric field gradients (12 atoms, 648 k-points): 2.0 min on 4 vCPUs (Intel Xeon).", "r²SCAN+rVV10 single point with electric field gradients on a coarser k-mesh as a check (12 atoms, 288 k-points): 67 s on 4 vCPUs (Intel Xeon).", "r²SCAN+rVV10 single point (12 atoms, 288 k-points): 40 s on 16 vCPUs (Intel Xeon).", "Together these used 23 vCPU-minutes."]}}